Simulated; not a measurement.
{"formula": "Zr3Zn2O", "space_group": "P4_132", "property": "orbital make-up of the electronic states", "method": {"name": "r²SCAN, with Löwdin's projections of the states", "program": "our DFT code", "known_error": "In our tests on 61 crystals, our DFT code and VASP agreed within 0.05 eV on a centre and 1 point on a share nine times in ten, but another choice of orbitals often changes a share by 10 to 60% of itself, and typically moves a centre by 0.1 eV, or by 0.3 for an early metal's d and 0.7 for a metal's p."}, "notes": ["Our DFT code projects the states on free atoms' orbitals, made orthogonal by Löwdin's method, and our own script averages over energy, so counts and shares are approximate.", "A shell's centre is the mean energy of the middle 80% of its filled states, over all its element's atoms, and its marks are the means around their 10% and 90% points. Its count includes its share of the bonds, so a formally empty shell has one too.", "What a shell has below the lowest energy that is counted, as in the 2s bands of N, O and F, is left out, so its count can be short.", "In our tests against measurement (in arXiv:1505.05245 and arXiv:2007.11150), r²SCAN put the d states of Zn and Cd 1.6 to 3.2 eV too high.", "Energies are from the Fermi level, and states are counted down to −12 eV, or −17 for Zn 3d. A shell may have gaps between its marks, so its centre is a mean and needn't be a level. Weight in a distant band can pull a mark far out, and the centre too.", "Densities of states are of both spins, and are converged to about 5%, except beside narrow peaks and in dips. Those at the Fermi level are averaged over about 0.1 eV, so beside a steep edge they take in its tail.", "The rest of the states lies in shells that aren't named, such as most elements' outer s, or in no orbital, as between the atoms. Most metals' empty p shells aren't projected on, so their neighbours' counts and shares take in part of that weight."], "caution": "The crystal's structure or ground state is in some doubt; see the notes after the results.", "structure": {"cell": {"a": 7.292}, "sites": [["Zr", "12d", 0.125, 0.2076, 0.4576], ["Zn", "8c", 0.0717, 0.0717, 0.0717], ["O", "4a", 0.375, 0.375, 0.375]], "relaxed_in": "r²SCAN", "starting_structure": "a calculated one from the Alexandria database"}, "values": {"filled_shells": {"Zr 4d": {"electrons_per_atom": 3.2, "centre_eV": -1.78, "lower_mark_eV": -6.4, "upper_mark_eV": -0.2}, "Zn 3d": {"electrons_per_atom": 9.9, "centre_eV": -7.07, "lower_mark_eV": -7.4, "upper_mark_eV": -6.7}, "O 2p": {"electrons_per_atom": 4.8, "centre_eV": -6.76, "lower_mark_eV": -7.7, "upper_mark_eV": -5.7}}, "states_at_the_fermi_level_per_eV_per_atom": 0.69, "mean_states_per_eV_per_atom_in_ranges_from_the_fermi_level": {"−1.5 to 0 eV": 0.79, "−0.3 to 0 eV": 0.9, "0 to 0.3 eV": 0.6, "0 to 1.5 eV": 0.41}, "shares_at_the_fermi_level_percent": {"Zr 4d": 80, "O 2p": 2, "Zn 3d": 1, "the rest": 17}, "states_at_the_fermi_level_per_eV_per_atom_of_its_element": {"Zr 4d": 1.1, "Zn 3d": 0.022, "O 2p": 0.075}}, "ground_state": {"method": "r²SCAN", "program": "our DFT code", "energy_above_hull_meV_per_atom": 57, "magnetic_order": "ferromagnetic", "kind_of_order_is_decided_in_this_method": false}, "notes_on_the_results": {"notes": ["Within 1.5 eV of the Fermi level the density of states, per eV and atom and averaged over about 0.1 eV, is highest (0.95) at −0.20 eV. It stays above half of that from −1.98 to +0.42 eV, which reaches beyond those 1.5 eV. Within 1.5 eV of the Fermi level it is lowest (0.22) at +0.70 eV.", "The remaining notes are on the crystal's structure and ground state.", "The magnetic order is undecided, since the lowest states are too close to rank with confidence. DFT often gives a metal weak moments that the real one lacks, so this one's may not be real."]}, "run_times": {"this_property": ["Our DFT code, r²SCAN single point with density of states, 2 runs (24 atoms, 9×9×9 k-mesh for the density of states, spin-polarised): 85 s (5×5×5 k-mesh) and 3.2 min (8×8×8 k-mesh) on 16 vCPUs (AMD EPYC)."]}}